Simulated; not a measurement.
{"material": "P4₂/mnm IrO₂(110) on Cmcm CrB(010)", "family": "joints between two conductors", "design": {"substrate": "CrB", "film": "IrO2", "fit": 1}, "method": "One abrupt interface between two stoichiometric slabs in vacuum, at 0 K, with the film strained to the substrate. Indices are on the axes of each space group's standard setting. Each crystal was relaxed beforehand in r²SCAN+rVV10 in VASP. The learned potential PET-MAD ranked its faces and endings, and with D3 chose the arrangement, and but for magnetic metals and some other magnets set the film's thinning and inner displacements and each slab's far face, which DFT holds as they are. r²SCAN+rVV10 in our DFT code (PAW, 480 eV, dipole correction) relaxed up to 6 Å on each side of the interface, and the same atoms of each slab alone, for up to three pairs of endings. The values are those of the pair with the highest work of separation less the cost of its two cuts, which is the potential's less what the bare slabs gain in DFT.", "check_against_measurements": {"summary": "The works were compared with published values for 30 pairs. The 6 pairs of solid elements, whose values rest on estimated surface energies, were 0.27 J/m² off (root mean square), but the 24 of a metal on a carbide, nitride or boride, mostly measured as liquid drops and then raised by 28% (the median by which the solid metals' calculated surface energies exceed their liquids' measured surface tensions), were 1.3 J/m² too high on average, and their differences hardly beat predicting none (1.15 against 1.26 J/m²). The work functions of 41 faces, nearly all of elements, were 0.31 eV off, and 0.11 eV too low on average. Works between other compounds, and the distance, are unchecked. About a fifth of the library was added after this comparison: most of its magnets, ordered alloys and semimetals, every crystal of over 24 atoms, and those with Pr, Nd or a noble gas.", "properties": {"work of separation": {"bar": "missed, with an error in a change of 1.18 J/m², against a bar of 0.45 and 1.44 for predicting no change", "least_change_taken_as_resolved": "1.45 J/m²"}, "contact potential": {"bar": "missed, with an error in a change of 0.41 eV, against a bar of 0.30 and 0.82 for predicting no change", "least_change_taken_as_resolved": "0.45 eV"}}}, "warnings": ["Nothing tests how far the two crystals would react in time, or whether this interface could be grown. Other faces, endings or oxygen contents can give very different values."], "substrate": {"formula": "CrB", "space_group": "Cmcm", "lattice_lengths_A": [2.905, 7.79, 2.899], "face": "(010)", "cells_in_the_ending": 1, "outer_planes_before_relaxing": "Cr, B at 0.6 Å, B at 1.6 Å, Cr at 2.3 Å", "on_the_relaxed_bare_face": "each element's outermost atom lies at a depth of 0.0 Å for Cr and 0.4 Å for B", "bare_work_function_eV": 4.26}, "film": {"formula": "IrO2", "space_group": "P4_2/mnm", "lattice_lengths_A": [4.47, 4.47, 3.159], "face": "(110)", "cells_in_the_ending": 1, "outer_planes_before_relaxing": "O, Ir₂O₂ at 1.2 Å, O at 2.4 Å", "on_the_relaxed_bare_face": "each element's outermost atom lies at a depth of 0.0 Å for O and 1.1 Å for Ir", "note": "The lattice lengths are the unstrained crystal's, and the bare levels the strained film's.", "bare_work_function_eV": 6.12}, "fit": "2 cells of IrO₂(110) on 5 of CrB(010), with [001] along [10-2], in 42.1 Å² and 108 atoms; the film is strained by +2.8% and +2.6% in the plane and −1.0% along its normal", "values": {"work_of_separation_J_per_m2": 3.95, "shortest_distance_across_A": 1.73, "contact_potential_eV": 1.86}, "standard_errors": {}, "definitions": {"work_of_separation_J_per_m2": "The energy to part the interface into two relaxed slabs, with the film still strained.", "shortest_distance_across_A": "The shortest distance between an atom of the substrate and one of the film.", "contact_potential_eV": "The film's work function less the substrate's, on the bare faces that join."}, "search": ["the learned potential PET-MAD, with D3's dispersion, relaxed 32 placings of 2 pairs of endings, and has a work of separation of 4.27 J/m² for this one", "CrB ends, before relaxing and in one cell of its face, in Cr, B at 0.6 Å, B at 1.6 Å, Cr at 2.3 Å", "IrO₂ ends, before relaxing and in one cell of its face, in O, Ir₂O₂ at 1.2 Å, O at 2.4 Å"], "other_endings": [], "bonding": "shortest distance across 1.73 Å (O–Cr, the film's atom first); contacts within 1.17 times their covalent radii and 0.7 Å of both atoms' shortest: O–Cr 14.3 per nm² at 1.73–2.19 Å, Ir–Cr 4.8 per nm² at 2.60–2.63 Å", "structure": {"cell_A": [[-5.797, 2.905, 0.0], [-2.899, -5.809, 0.0], [0.0, 0.0, 36.0]], "symbols": "Cr B B Cr Cr B B Cr Cr B B Cr Cr B B Cr Cr B B Cr Cr B B Cr Cr B B Cr Cr B B Cr Cr B B Cr Cr B B Cr Cr B B Cr Cr B B Cr Cr B B Cr Cr B B Cr Cr B B Cr O Ir Ir O O O O Ir Ir O O O O Ir Ir O O O O Ir Ir O O O O Ir Ir O O O O Ir Ir O O O O Ir Ir O O O O Ir Ir O O O", "substrate_atoms": 60, "positions_from_the_learned_potential_A": [[-3.62, -0.0, 6.54], [-5.07, -1.45, 6.97], [-3.62, -1.45, 8.06], [-5.07, -2.9, 8.7], [-3.62, -1.45, 10.31], [-5.07, -2.9, 10.93], [-3.62, -2.9, 11.95], [-5.07, -1.45, 12.55], [-3.64, 0.03, 14.21], [-5.07, -1.44, 14.79], [-3.61, -1.43, 15.73], [-5.09, -2.84, 16.42], [-6.52, -2.91, 6.54], [-5.07, 1.45, 6.97], [-3.62, 1.45, 8.06], [-5.07, 0.0, 8.7], [-3.62, 1.45, 10.31], [-5.07, -0.0, 10.93], [-3.62, 0.0, 11.95], [-5.07, 1.46, 12.57], [-6.51, -2.94, 14.19], [-5.06, 1.48, 14.87], [-3.61, 1.45, 15.88], [-5.07, -0.01, 16.54], [-0.73, -0.0, 6.54], [-2.17, -1.45, 6.97], [-6.52, 1.45, 8.06], [-2.17, -2.9, 8.7], [-6.52, 1.45, 10.31], [-2.17, -2.9, 10.93], [-6.52, -0.0, 11.95], [-2.17, -1.45, 12.55], [-0.72, -0.0, 14.19], [-2.16, -1.4, 14.79], [-6.51, 1.47, 15.82], [-2.17, -2.9, 16.23], [-3.62, -2.91, 6.54], [-5.07, -4.36, 6.97], [-3.62, -4.36, 8.06], [-2.17, 0.0, 8.7], [-3.62, -4.36, 10.31], [-2.17, -0.0, 10.93], [-0.72, 0.0, 11.95], [-5.07, -4.36, 12.56], [-3.65, -2.93, 14.18], [-5.08, -4.4, 14.85], [-3.64, -4.39, 15.83], [-2.19, -0.05, 16.57], [-6.52, -0.0, 6.54], [-7.97, -1.45, 6.97], [-6.52, -1.45, 8.06], [-7.97, -2.9, 8.7], [-6.52, -1.45, 10.31], [-7.97, -2.9, 10.93], [-6.52, -2.9, 11.95], [-7.97, -1.46, 12.56], [-6.49, 0.03, 14.17], [-7.98, -1.5, 14.79], [-6.54, -1.46, 15.73], [-7.94, -2.89, 16.56], [-3.59, 1.28, 29.46], [-5.04, -1.62, 28.25], [-5.04, 2.01, 28.34], [-7.04, -2.0, 28.38], [-5.94, 0.2, 28.38], [-3.6, 1.28, 27.11], [-5.06, -1.66, 26.34], [-3.6, 1.26, 25.17], [-6.5, -0.92, 25.17], [-5.61, 0.88, 25.18], [-7.4, -2.72, 25.17], [-5.05, -1.65, 23.98], [-3.61, 1.25, 23.21], [-5.05, -1.64, 22.06], [-5.05, 1.98, 21.98], [-7.06, -2.03, 22.02], [-5.95, 0.19, 22.04], [-3.63, 1.24, 20.72], [-5.04, -1.6, 20.15], [-3.53, 1.33, 18.58], [-6.48, -0.87, 19.01], [-5.55, 0.89, 18.52], [-7.39, -2.65, 18.6], [-5.03, -1.55, 17.81], [-0.69, -0.17, 29.46], [-2.15, -3.08, 28.25], [-2.14, 0.56, 28.34], [-4.14, -3.45, 28.38], [-3.04, -1.25, 28.38], [-0.7, -0.18, 27.11], [-2.16, -3.11, 26.34], [-0.71, -0.19, 25.17], [-3.6, -2.37, 25.17], [-2.71, -0.57, 25.18], [-4.5, -4.17, 25.17], [-2.16, -3.1, 23.98], [-0.71, -0.2, 23.21], [-2.16, -3.1, 22.07], [-2.15, 0.53, 21.98], [-4.16, -3.48, 22.03], [-3.05, -1.26, 22.04], [-0.7, -0.22, 20.77], [-2.14, -3.05, 20.18], [-0.67, -0.12, 18.67], [-3.59, -2.31, 19.0], [-2.65, -0.51, 18.51], [-4.47, -4.13, 18.99], [-2.13, -3.03, 17.94]], "relaxed_positions_A": [[-3.62, -0.0, 6.54], [-5.07, -1.45, 6.97], [-3.62, -1.45, 8.06], [-5.07, -2.9, 8.7], [-3.62, -1.45, 10.31], [-5.07, -2.9, 10.93], [-3.62, -2.9, 11.95], [-5.07, -1.45, 12.57], [-3.64, 0.03, 14.21], [-5.07, -1.44, 14.82], [-3.61, -1.43, 15.76], [-5.06, -2.86, 16.44], [-6.52, -2.91, 6.54], [-5.07, 1.45, 6.97], [-3.62, 1.45, 8.06], [-5.07, 0.0, 8.7], [-3.62, 1.45, 10.31], [-5.07, 0.0, 10.93], [-3.62, 0.0, 11.95], [-5.07, 1.45, 12.59], [-6.52, -2.94, 14.21], [-5.06, 1.48, 14.9], [-3.61, 1.45, 15.96], [-5.09, 0.0, 16.55], [-0.73, -0.0, 6.54], [-2.17, -1.45, 6.97], [-6.52, 1.45, 8.06], [-2.17, -2.9, 8.7], [-6.52, 1.45, 10.31], [-2.17, -2.9, 10.93], [-6.52, 0.0, 11.95], [-2.18, -1.45, 12.57], [-0.73, -0.0, 14.2], [-2.16, -1.4, 14.79], [-6.51, 1.47, 15.85], [-2.17, -2.91, 16.24], [-3.62, -2.91, 6.54], [-5.07, -4.36, 6.97], [-3.62, -4.36, 8.06], [-2.17, 0.0, 8.7], [-3.62, -4.36, 10.31], [-2.17, 0.0, 10.93], [-0.72, 0.0, 11.95], [-5.07, -4.36, 12.58], [-3.65, -2.93, 14.18], [-5.09, -4.39, 14.87], [-3.64, -4.38, 15.84], [-2.22, -0.07, 16.58], [-6.52, -0.0, 6.54], [-7.97, -1.45, 6.97], [-6.52, -1.45, 8.06], [-7.97, -2.9, 8.7], [-6.52, -1.45, 10.31], [-7.97, -2.9, 10.93], [-6.52, -2.9, 11.95], [-7.97, -1.45, 12.57], [-6.49, 0.02, 14.19], [-7.98, -1.5, 14.81], [-6.53, -1.47, 15.77], [-7.93, -2.86, 16.56], [-3.61, 1.24, 29.44], [-5.06, -1.67, 28.24], [-5.06, 1.97, 28.33], [-7.05, -2.04, 28.37], [-5.96, 0.16, 28.36], [-3.61, 1.23, 27.1], [-5.07, -1.7, 26.33], [-3.62, 1.22, 25.16], [-6.52, -0.96, 25.16], [-5.62, 0.84, 25.17], [-7.41, -2.76, 25.16], [-5.07, -1.69, 23.96], [-3.62, 1.21, 23.2], [-5.07, -1.69, 22.05], [-5.07, 1.93, 21.98], [-7.08, -2.07, 22.03], [-5.97, 0.14, 22.04], [-3.63, 1.21, 20.71], [-5.05, -1.66, 20.15], [-3.54, 1.28, 18.62], [-6.5, -0.92, 19.04], [-5.57, 0.84, 18.51], [-7.41, -2.69, 18.58], [-5.04, -1.57, 17.83], [-0.71, -0.21, 29.44], [-2.16, -3.12, 28.24], [-2.16, 0.51, 28.33], [-4.16, -3.49, 28.37], [-3.06, -1.29, 28.36], [-0.71, -0.22, 27.1], [-2.17, -3.15, 26.33], [-0.72, -0.23, 25.16], [-3.62, -2.41, 25.16], [-2.72, -0.62, 25.17], [-4.51, -4.21, 25.16], [-2.17, -3.14, 23.96], [-0.72, -0.24, 23.2], [-2.18, -3.14, 22.07], [-2.16, 0.49, 21.98], [-4.18, -3.52, 22.05], [-3.08, -1.3, 22.04], [-0.72, -0.27, 20.79], [-2.17, -3.12, 20.18], [-0.68, -0.17, 18.7], [-3.6, -2.38, 19.0], [-2.66, -0.56, 18.5], [-4.48, -4.19, 19.06], [-2.13, -3.09, 17.96]], "largest_force_eV_per_A": 0.125}, "run_times": ["structure search with the learned potential PET-MAD and D3 (108 atoms): 267 s on 16 vCPUs (AMD EPYC).", "r²SCAN+rVV10 relaxation of a slab in our DFT code, 3 runs (48 to 108 atoms): 70 to 593 s each on 16 vCPUs (AMD EPYC).", "r²SCAN+rVV10 single point of a slab in our DFT code, 3 runs (48 to 108 atoms): 42 to 195 s each on 16 vCPUs (AMD EPYC)."]}